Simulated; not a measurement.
{"formula": "Zr2Pd2P3", "space_group": "C2/m", "property": "optical response and colour of a metal", "method": {"name": "r²SCAN", "program": "dft", "known_error": "In our tests on 21 metals, its reflectance near 633 nm missed the measured one by 4 percentage points in the median, but by 19 to 28 in copper, TiN and AuAl₂, and in an earlier test by 38 in VN."}, "notes": ["The spectrum is that of independent particles, without local fields or spin–orbit coupling. The free electrons' damping isn't calculated, but taken as 0.1 eV. The transitions between bands are smeared by 0.1 eV, and their lifetimes, which would smooth peaks and dips, are left out.", "A reflectance is a flat surface's at normal incidence, and the colour is that of its mirror reflection in daylight. They and ε are means over polarisations. The film is free-standing and has that mean ε, and the sunlight is AM1.5G. The sphere is far smaller than the wavelength, and a value for a range is a mean over photon energy.", "The lowest plasmon is taken as the first energy at which ε₁ rises through zero with an ε₂ under 2, or under 5 if that zero is sharp. The strongest peak of energy loss can lie far higher. Over 8 eV ε₁ often grazes zero, so the plasmon can be many eV wide, and another zero could have counted. Its energy hasn't been tested against measurement."], "values": {"unscreened_plasma_energy_of_free_electrons_eV": 2.65, "least_unscreened_plasma_energy_over_polarisations_eV": 2.35, "polarisation_of_plasmon_and_onset": "in the direction in which the crystal conducts best", "lowest_plasmon_eV": 19.21, "interband_onset_eV": null, "reflectance_percent": {"450 nm": 45, "550 nm": 49, "633 nm": 50, "650 nm": 51}, "permittivity_at_633_nm": {"ε1": 3.3, "ε2": 19}, "interband_ε2": {"0.5 eV": 46, "0.75 eV": 37, "1 eV": 34, "1.25 eV": 27, "1.5 eV": 25, "2 eV": 19, "3 eV": 14, "5 eV": 8.3}, "colour_CIELAB": {"L*": 75, "a*": 0, "b*": 4, "C*": 4}, "sunlight_absorbed_by_an_opaque_piece_percent": 47, "daylight_through_a_10_nm_film_percent": 25, "width_of_hyperbolic_range_eV": 0.0, "absorption_of_a_small_sphere_in_water_um2_per_um3": {"400 to 700 nm": 14, "700 to 1350 nm": 4.9}, "mean_interband_ε2_from_800_to_2500_nm": 33}, "structure": {"cell": {"a": 13.918, "b": 3.786, "c": 10.737, "beta": 123.82}, "sites": [["Zr", "4i", 0.1081, 0, 0.4539], ["Zr", "4i", 0.2405, 0, 0.8448], ["Pd", "4i", 0.0905, 0, 0.1661], ["Pd", "4i", 0.4469, 0, 0.1953], ["P", "4i", 0.1248, 0, 0.974], ["P", "4i", 0.3277, 0, 0.6723], ["P", "4i", 0.4121, 0, 0.3821]], "relaxed_in": "r²SCAN", "starting_structure": "a calculated one from the Alexandria database"}, "ground_state": {"method": "r²SCAN", "program": "dft", "energy_above_hull_meV_per_atom": 38, "magnetic_order": "none"}, "notes_on_the_results": {"notes": ["The free electrons' plasma energy is 2.65 eV (3.1 at 22° from c, 2.4 at 11° from a and 2.3 along b). The plasmon is given for light polarised in the direction in which the crystal conducts best. That polarisation's ε₁ first rises through zero at 0.66 eV, but with an ε₂ of 48 that is too damped to count as a plasmon. The lowest zero that is sharp, or has little loss, is the plasmon at 19.21 eV.", "For light polarised in the direction in which the crystal conducts best, the ε₂ of the transitions between bands is already over 1 at 0.3 eV, the lowest energy that is looked at, so no onset is given. A clear window, in which it stays under 1 just above the plasmon, is looked for only where the plasmon lies under 5 eV.", "At 633 nm, depending on the polarisation, the reflectance runs from 49 to 52%, a contrast of 3 points.", "The absorption of a small sphere of it in water has no strong, clear peak between 0.5 and 5 eV, but rises to 52 μm² per μm³ by 5 eV. The sphere's plasmon needs ε₁ near −3.5 and a small ε₂.", "From 4.98 eV to 7.12 eV, ε₁ is negative for one polarisation and positive for another, and that is the widest of several such stretches. But to count as hyperbolic it has to be larger in size than ε₂ in both, and no such range is 0.05 eV wide. Within that stretch it comes nearest at 6.19 eV, where ε is −0.92 + 7.5i at 13° from a and 0.93 + 7.6i along b."]}, "run_times": {"this_property": ["r²SCAN single point with independent-particle optics (14 atoms, 288 k-points, 186 bands, k·p interpolation between the k-points): 74 s on 16 vCPUs (AMD EPYC)."]}}